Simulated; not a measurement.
{"formula": "K2Mn3Cl8", "space_group": "C2/m", "property": "effective masses", "method": {"name": "r²SCAN+U+rVV10 without spin–orbit coupling or phonons, as the bare bands' conductivity masses, averaged over each edge's carriers at 300 K", "program": "The DFT code and BoltzTraP2 26.3.1"}, "notes": ["A carrier's mass is the harmonic mean over directions.", "The distance to the next band is the least at one k-point, among the states within 0.1 eV of the edge.", "The moments are held in their order, which a real crystal may have lost at 300 K. Another order, even of nearly the same energy, can halve or double a heavy mass.", "Values are capped at 50 mₑ. A heavier mass is only rough, and the interpolation's noise can make it far too light.", "These masses can depend strongly on the U, and with the same U two codes differed by a quarter in one of our tests. Real carriers in such a crystal may hop as small polarons, which are left out.", "The remaining notes are on the crystal's structure and ground state.", "In our tests on five chlorides and bromides, the gap in r²SCAN with a U was up to 1.5 eV too narrow.", "r²SCAN+U+rVV10 can choose the wrong magnetic order, or give one to a crystal that really has none."], "caution": "Some of these results are doubtful; see the notes after them.", "values": {"electron_mass_mₑ": 5.4, "electron_masses_by_direction_mₑ": {"along c": 2.0, "along b": 31, "normal to the bc plane": 43}, "electron_density_of_states_mass_mₑ": 6.5, "effective_density_of_conduction_states_at_300_K_per_cm3": 4.1e+20, "distance_to_the_next_conduction_band_of_its_spin_eV": 0.02, "hole_mass_mₑ": 14, "hole_masses_by_direction_mₑ": {"along c": 5.2, "along b": "over 50", "normal to the bc plane": "over 50"}, "hole_density_of_states_mass_mₑ": 8.5, "effective_density_of_valence_states_at_300_K_per_cm3": 6.2e+20, "distance_to_the_next_valence_band_of_its_spin_eV": 0.05}, "structure": {"cell": {"a": 14.82, "b": 7.557, "c": 6.522, "beta": 107.93}, "sites": [["K", "4i", 0.2637, 0, 0.8322], ["Mn", "2a", 0, 0, 0], ["Mn", "4h", 0, 0.2608, 0.5], ["Cl", "4i", 0.0992, 0, 0.401], ["Cl", "4i", 0.3918, 0, 0.5482], ["Cl", "8j", 0.0981, 0.2325, 0.8916]], "relaxed_in": "r²SCAN+U+rVV10 (U = 1.7 eV on Mn)", "starting_structure": "a calculated one from the Alexandria database"}, "ground_state": {"method": "r²SCAN+U+rVV10", "program": "dft", "energy_above_hull_meV_per_atom": 25, "magnetic_order": "antiferromagnetic"}, "notes_on_the_results": {"notes": ["Holes: 5.20 mₑ along c, 74 along b and 230 normal to the bc plane, with a harmonic mean of 14.3. Their density-of-states mass, with all bands and valleys, is 8.51 mₑ. At the edge's own wavevector, the next band of its spin lies 0.32 eV lower. Among the states within 0.1 eV of the edge, that vertical distance falls to about 0.05 eV.", "The magnetic cell is twice as large as the crystal's primitive cell. That folds the bands, so the next band can be the same one, brought from another wavevector."], "on_the_method": {"known_error": "We have no test on magnets or on bands as narrow as its electrons' and holes', whose masses depend strongly on the functional and the U, and whose real carriers often hop as small polarons."}}, "run_times": {"this_property": ["r²SCAN+U+rVV10 single point with band energies, 8 runs (26 atoms, 96 k-points, spin-polarised): from 21 s (bands at 1 k-point) to 3.1 min (bands at 295 k-points) on 16 vCPUs, summing to 12 min.", "BoltzTraP2, band interpolation and Boltzmann transport (26 atoms, 22 bands, 325 irreducible k-points): 11 s on 4 vCPUs (AMD EPYC).", "Together these used 3.3 vCPU-hours."]}}